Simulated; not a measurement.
{"material": "amorphous Zn₇₈Sn₂₂ oxide", "nominal_atomic_percent": {"O": 54.95, "Sn": 9.91, "Zn": 35.14}, "how_its_cells_were_made": "The learned potential PET-MAD-S 1.6 cooled 6 melts of about 101 atoms (starting temperature 3000 to 3400 K) at 65 to 210 K/ps, with its pressure corrected to DFT's, to 45% of their starting temperature, and then to 300 K in a few ps. VASP, in r²SCAN+rVV10 without spin, then relaxed each glass's atoms and volume at 0 K. Springs kept the hot anions from pairing. So fast a quench leaves more disorder than a real glass has, and the composition may really crystallise or unmix.", "cell": "Number 1 of 6. One cell's values scatter about the glass's.", "atoms_in_the_cell": {"O": 55, "Sn": 10, "Zn": 35}, "structure": {"method": "A learned potential's quench, last relaxed in r²SCAN+rVV10 by our DFT code.", "cubic_cell_side_angstrom": 10.691, "positions_angstrom": {"O": [[6.76, 9.31, 7.4], [7.23, 2.74, 6.71], [3.75, 5.16, 7.86], [3.16, 7.12, 2.52], [10.0, 8.65, 3.43], [5.6, 8.76, 1.98], [9.72, 3.03, 4.72], [4.66, 9.44, 4.47], [8.84, 3.87, 8.99], [10.64, 1.72, 10.3], [10.35, 0.29, 5.23], [4.16, 10.37, 7.77], [1.51, 3.61, 5.87], [6.64, 3.19, 3.67], [8.58, 6.99, 1.35], [2.09, 1.7, 7.93], [8.59, 3.77, 1.56], [9.46, 0.86, 7.56], [6.67, 7.72, 9.88], [3.25, 5.16, 0.17], [7.7, 0.16, 1.99], [1.47, 4.25, 8.82], [1.35, 9.59, 6.79], [8.87, 9.8, 9.84], [5.24, 10.43, 10.19], [3.6, 3.86, 2.69], [0.74, 3.98, 1.28], [10.58, 1.07, 2.34], [6.94, 6.17, 6.92], [4.28, 6.36, 4.96], [1.97, 10.19, 9.48], [4.41, 2.63, 8.83], [3.74, 8.16, 9.86], [9.37, 6.64, 9.17], [5.12, 0.93, 2.65], [5.71, 3.27, 0.97], [2.8, 1.77, 0.32], [2.64, 9.87, 1.83], [0.69, 6.95, 5.64], [9.77, 5.21, 6.81], [6.38, 4.65, 9.32], [4.28, 7.93, 7.3], [4.13, 2.88, 5.83], [1.6, 5.19, 3.82], [2.26, 1.45, 3.64], [1.34, 7.25, 8.54], [6.07, 6.15, 2.5], [7.01, 8.25, 4.21], [0.01, 9.21, 0.93], [1.85, 8.85, 4.14], [7.37, 1.78, 9.88], [9.29, 8.5, 6.56], [0.81, 6.61, 1.41], [6.77, 0.52, 5.1], [9.36, 5.58, 3.74]], "Sn": [[4.98, 7.49, 3.51], [2.55, 8.75, 8.15], [2.27, 5.23, 1.91], [3.47, 0.88, 9.25], [0.14, 8.99, 5.27], [0.07, 4.9, 5.12], [5.39, 8.8, 8.82], [1.34, 8.34, 2.22], [6.31, 10.18, 3.38], [2.88, 3.46, 7.36]], "Zn": [[9.86, 5.45, 1.64], [4.98, 6.14, 6.79], [7.56, 3.75, 10.6], [6.8, 2.01, 2.04], [10.38, 7.08, 7.49], [2.42, 6.79, 4.81], [10.39, 4.91, 8.79], [7.48, 7.84, 6.11], [7.48, 6.22, 8.91], [8.62, 9.82, 7.91], [3.12, 10.44, 3.81], [1.7, 0.9, 1.71], [8.64, 1.47, 5.86], [1.41, 3.07, 10.3], [9.16, 1.99, 9.05], [8.53, 7.31, 3.29], [4.11, 9.26, 0.76], [6.66, 7.19, 1.0], [5.89, 2.42, 5.3], [9.51, 10.16, 2.25], [10.0, 2.53, 1.28], [5.48, 4.39, 2.63], [0.13, 10.49, 10.14], [7.24, 0.01, 10.6], [8.04, 4.44, 7.1], [0.38, 1.72, 4.15], [9.43, 7.99, 10.57], [4.72, 4.26, 10.13], [6.33, 2.66, 8.45], [0.67, 0.74, 7.06], [8.36, 3.93, 3.59], [4.12, 2.24, 1.66], [5.38, 10.16, 6.22], [2.86, 3.23, 4.39], [2.55, 5.96, 9.26]]}}, "density": {"method": "The volume that VASP's r²SCAN+rVV10 gave after the learned potential's quench.", "known_error": "It was 4% from the measured density (root mean square) in 45 oxide glasses and dense films.", "g_per_cm3": 5.92}, "thermal_conductivity": {"method": "Calculated by the harmonic theory of Allen and Feldman, in r²SCAN+rVV10 without spin, by our plane-wave PAW DFT code. That relaxed the cell's atoms again at its volume, to 0.003 eV/Å, and found its force constants by perturbation theory, at 500 eV and Γ. They were interpolated to 4×4×4 wavevectors, with the long-ranged forces of the Born charges. A mode's diffusivity sums its couplings to the others by the heat flux, and we gave that sum's delta function a Gaussian's standard deviation of 0.95 meV, which is four spacings of the lower half of the modes. The modes have Bose–Einstein statistics, and the structure is frozen at every temperature. Anharmonicity, the long free paths of sound waves, any electrons' heat and a film's interfaces are left out.", "known_error": "It usually reads low, and it failed its check on films. For about 55 bulk oxide glasses at room temperature, it gave a median 0.8 of the measured value, and 0.65 to 1.1 for eight in ten. About a quarter of those were measured as diffusivities, which we multiplied by our own heat capacities. For 19 oxide and nitride films the median was 0.8 too, but that range was 0.5 to 1.6, and it predicted the changes between one laboratory's films no better than assuming none. In–Zn and In–Ga–Zn oxides read 0.45 to 0.75, and no oxide of Hf or Zr could be checked. Other temperatures are nearly unchecked, and the cold values can be much lower still, as Si₃N₄'s was at 100 K.", "at_300_k_w_per_m_k": 0.792, "along_x_y_and_z_at_300_k_w_per_m_k": [0.849, 0.749, 0.778], "by_temperature_w_per_m_k": {"100 K": 0.464, "150 K": 0.599, "200 K": 0.689, "250 K": 0.75, "300 K": 0.792, "400 K": 0.842, "500 K": 0.869, "600 K": 0.885}}, "dielectric_response": {"method": "Perturbation theory in r²SCAN+rVV10 by our DFT code, on a shifted 2×2×2 mesh, with the ions' part from the harmonic modes at Γ. One soft mode can dominate that part in a cell.", "known_error": "These weren't themselves checked against measurements. In 356 oxide cells both constants were a median 2% above those of a method in VASP, whose static constant erred by about 25% against measured oxides. That one was 1.6 to 1.8 times too high for five of nine films with much La or Zr, and only 0.4 to 0.6 of the four highest measured constants, those of Nb₂O₅, SrTa₂O₆, LaLuO₃ and a bismuth borate.", "electronic_dielectric_constant": 4.27, "static_dielectric_constant": 13.6, "mean_born_charges_e": {"O": -2.07, "Sn": 3.93, "Zn": 2.13}}, "notes_on_the_results": {"remarks": ["1 of the 6 melts showed Bragg peaks at first, and ended amorphous only when cooled again, faster."]}, "run_times": ["r²SCAN+rVV10 relaxation, perturbation theory with a field and Allen–Feldman sums in our DFT code (100 atoms): 672 s on 16 vCPUs (AMD EPYC)."]}